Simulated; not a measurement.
{"formula": "C21H14N4", "space_group": "P-1", "property": "Bader charges", "method": {"name": "r²SCAN+rVV10, with Bader's analysis of the density", "program": "our DFT code", "known_error": "In our tests on over 100 crystals, our DFT code's and VASP's mean charges of an element differed by 0.01 e in the median, and by about 0.3 e at most, in perchlorates, where our DFT code's match a calculation with all the electrons."}, "notes": ["Sites are numbered by element in the order of the structure's list, and are given only where an element's atoms differ by 0.05 e or more.", "A Bader charge is not an oxidation state: in a salt it's usually smaller, and in an alloy it also counts how the atoms share the space.", "Our own script averages the atoms' charges, and gives any maximum of the density on a bond between two like atoms of a non-metal or metalloid to those atoms.", "The remaining notes are on the crystal's structure and ground state.", "In a crystal of molecules, the gap in r²SCAN+rVV10 was typically 35 to 45% narrower than by G₀W₀ in our tests."], "structure": {"cell": {"a": 7.531, "b": 9.318, "c": 12.299, "alpha": 92.13, "beta": 99.44, "gamma": 102.5}, "sites": [["C", "2i", 0.0087, 0.0007, 0.2337], ["C", "2i", 0.0599, 0.3455, 0.3161], ["C", "2i", 0.0567, 0.5619, 0.7384], ["C", "2i", 0.0977, 0.4491, 0.6754], ["C", "2i", 0.141, 0.5896, 0.8497], ["C", "2i", 0.143, 0.936, 0.4051], ["C", "2i", 0.1898, 0.2904, 0.2772], ["C", "2i", 0.1857, 0.0144, 0.3081], ["C", "2i", 0.2156, 0.364, 0.7226], ["C", "2i", 0.2167, 0.8097, 0.1742], ["C", "2i", 0.2446, 0.2122, 0.086], ["C", "2i", 0.2611, 0.5059, 0.8965], ["C", "2i", 0.2627, 0.3345, 0.1735], ["C", "2i", 0.2794, 0.1857, 0.3478], ["C", "2i", 0.2982, 0.3924, 0.8334], ["C", "2i", 0.3188, 0.9352, 0.251], ["C", "2i", 0.3221, 0.096, 0.0909], ["C", "2i", 0.4429, 0.0497, 0.1871], ["C", "2i", 0.4413, 0.8794, 0.336], ["C", "2i", 0.4416, 0.8352, 0.7263], ["C", "2i", 0.4838, 0.2192, 0.3519], ["H", "2i", 0.0337, 0.3165, 0.3978], ["H", "2i", 0.0342, 0.427, 0.5889], ["H", "2i", 0.1158, 0.6791, 0.8993], ["H", "2i", 0.1568, 0.2205, 0.0081], ["H", "2i", 0.1949, 0.4182, 0.1378], ["H", "2i", 0.2442, 0.2764, 0.6728], ["H", "2i", 0.25, 0.1994, 0.4308], ["H", "2i", 0.29, 0.0204, 0.0174], ["H", "2i", 0.3254, 0.5298, 0.9828], ["H", "2i", 0.2946, 0.8065, 0.726], ["H", "2i", 0.3908, 0.3261, 0.8703], ["H", "2i", 0.4097, 0.3872, 0.1984], ["H", "2i", 0.4331, 0.7026, 0.5821], ["H", "2i", 0.4663, 1.0114, 0.8455], ["N", "2i", 0.1111, 0.8749, 0.4819], ["N", "2i", 0.135, 0.0131, 0.8204], ["N", "2i", 0.1497, 0.7138, 0.1082], ["N", "2i", 0.4605, 0.1667, 0.5998]], "relaxed_in": "r²SCAN+rVV10", "starting_structure": "a measured one from the Crystallography Open Database"}, "values": {"mean_charges_e": {"C": 0.19, "H": 0.07, "N": -1.22}, "charges_of_unlike_sites_e": {"C1": 1.0, "C2": -0.04, "C3": -0.01, "C4": -0.05, "C5": -0.03, "C6": 0.99, "C7": -0.04, "C8": 0.22, "C9": -0.04, "C10": 0.97, "C11": -0.05, "C12": -0.03, "C13": 0.01, "C14": 0.02, "C15": -0.04, "C16": 0.23, "C17": -0.09, "C18": 0.03, "C19": 0.99, "C20": -0.04, "C21": -0.05, "H1": 0.06, "H2": 0.04, "H3": 0.07, "H4": 0.08, "H5": 0.05, "H6": 0.07, "H7": 0.09, "H8": 0.07, "H9": 0.05, "H10": 0.09, "H11": 0.04, "H12": 0.06, "H13": 0.09, "H14": 0.08}, "mean_basin_volumes_Å3": {"C": 9.8, "H": 6.6, "N": 22.4}}, "ground_state": {"method": "r²SCAN+rVV10", "program": "our DFT code", "energy_above_hull_meV_per_atom": 359, "magnetic_order": "none"}, "notes_on_the_results": {"notes": ["The basins leave out 7% of the cell, where the density is under 0.001 electrons per bohr³.", "The remaining notes are on the crystal's structure and ground state.", "Its volume ends 5% smaller than in the measured structure from which it began. The calculation leaves out thermal and zero-point expansion."]}, "run_times": {"this_property": ["Our DFT code, r²SCAN+rVV10 single point with Bader charges (78 atoms, 60 k-points): 82 s on 16 vCPUs (Intel Xeon)."]}}